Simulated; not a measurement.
{"formula": "Ca(OH)Cl", "space_group": "P6_3mc", "property": "second-order optical susceptibility", "method": {"name": "r²SCAN perturbation theory to third order, for the electrons at low frequency with the ions held", "program": "The DFT code, with our own scripts for the figures over directions", "known_error": "In our tests on 17 crystals with gaps over 1.5 eV in r²SCAN, a main entry was typically 15% from the one measured with infrared light and at worst 3 times it, in NaNO₂, and small entries were far rougher."}, "notes": ["The response has local fields but no excitons, and keeps r²SCAN's own gap, which is about 6.1 eV on its k-mesh, though a mesh can miss the band edges.", "d is half of χ⁽²⁾, in Voigt's notation with x along a and z along c. Symmetry, and Kleinman's at low frequency, gives the entries that aren't listed, and all change sign in the inverted crystal.", "A powder's d is Kurtz and Perry's root mean square over orientations, which ignores phase matching. The largest d is a size, without its sign.", "Miller's ratio is the powder's d over the cube of the mean linear susceptibility.", "The groups that contain hydrogen are held in one orientation here. In a real crystal such groups often turn or are disordered, which can average their share of the effect away.", "The remaining notes are on the crystal's structure and ground state.", "The gap in r²SCAN is typically 20 to 30% too narrow, by our tests."], "values": {"powder_d_pm_per_V": 0.51, "largest_d_with_pump_and_harmonic_polarised_alike_pm_per_V": 1.11, "light_polarised_for_that_d": "along c", "d_pm_per_V": {"d33": 1.11, "d31": 0.11}, "refractive_indices_for_light_polarised": {"across c": 1.669, "along c": 1.651}, "miller_ratio_pm_per_V": 0.093}, "structure": {"cell": {"a": 3.866, "c": 9.81}, "sites": [["Ca", "2b", "1/3", "2/3", 0], ["O", "2a", 0, 0, 0.0667], ["H", "2a", 0, 0, 0.1652], ["Cl", "2b", "1/3", "2/3", 0.3164]], "relaxed_in": "r²SCAN", "starting_structure": "a calculated one from the Materials Project"}, "ground_state": {"method": "r²SCAN", "program": "dft", "energy_above_hull_meV_per_atom": 0, "magnetic_order": "none"}, "run_times": {"this_property": ["r²SCAN DFPT Raman tensors and χ⁽²⁾ with their ground state (8 atoms, 32 k-points, 192-point k-mesh for the density and further k-points of its own for the field's response): 15 s on 16 vCPUs (AMD EPYC)."]}}